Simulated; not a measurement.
{"formula": "Sr2Ni2Ge", "space_group": "C2/c", "property": "orbital make-up of the electronic states", "method": {"name": "r²SCAN, with Löwdin's projections of the states", "program": "our DFT code", "known_error": "In our tests on 61 crystals, our DFT code and VASP agreed within 0.05 eV on a centre and 1 point on a share nine times in ten, but another choice of orbitals often changes a share by 10 to 60% of itself, and typically moves a centre by 0.1 eV, or by 0.3 for an early metal's d and 0.7 for a metal's p."}, "notes": ["Our DFT code projects the states on free atoms' orbitals, made orthogonal by Löwdin's method, and our own script averages over energy, so counts and shares are approximate.", "A shell's centre is the mean energy of the middle 80% of its filled states, over all its element's atoms, and its marks are the means around their 10% and 90% points. Its count includes its share of the bonds, so a formally empty shell has one too.", "Energies are from the Fermi level, and states are counted down to −12 eV, or −17 for Ge 4s and Ge 4p. A shell may have gaps between its marks, so its centre is a mean and needn't be a level. Weight in a distant band can pull a mark far out, and the centre too.", "Densities of states are of both spins, and are converged to about 5%, except beside narrow peaks and in dips. Those at the Fermi level are averaged over about 0.1 eV, so beside a steep edge they take in its tail.", "The rest of the states lies in shells that aren't named, such as most elements' outer s, or in no orbital, as between the atoms. Most metals' empty p shells aren't projected on, so their neighbours' counts and shares take in part of that weight.", "The empty d shell of Sr is projected on for the shares, and not for the counts.", "The d shell of Sr is wide enough to take in part of the neighbours' states, so its weight at the Fermi level can be too high."], "caution": "The crystal's structure or ground state is in some doubt; see the notes after the results.", "values": {"filled_shells": {"Ni 3d": {"electrons_per_atom": 9.0, "centre_eV": -1.56, "lower_mark_eV": -2.6, "upper_mark_eV": -0.9}, "Ge 4s": {"electrons_per_atom": 1.7, "centre_eV": -8.79, "lower_mark_eV": -9.5, "upper_mark_eV": -4.2}, "Ge 4p": {"electrons_per_atom": 3.7, "centre_eV": -2.82, "lower_mark_eV": -4.5, "upper_mark_eV": -0.5}}, "states_at_the_fermi_level_per_eV_per_atom": 0.62, "mean_states_per_eV_per_atom_in_ranges_from_the_fermi_level": {"−1.5 to 0 eV": 1.51, "−0.3 to 0 eV": 0.57, "0 to 0.3 eV": 0.46, "0 to 1.5 eV": 0.56}, "shares_at_the_fermi_level_percent": {"Ni 3d": 35, "Sr 4d": 26, "Ge 4p": 24, "Ge 4s": 1, "the rest": 14}, "states_at_the_fermi_level_per_eV_per_atom_of_its_element": {"Sr 4d": 0.41, "Ni 3d": 0.54, "Ge 4s": 0.024, "Ge 4p": 0.74}}, "structure": {"cell": {"a": 9.714, "b": 5.815, "c": 7.917, "beta": 101.34}, "sites": [["Sr", "8f", 0.1552, 0.1158, 0.1542], ["Ni", "8f", 0.1102, 0.3833, 0.5038], ["Ge", "4e", 0, 0.5972, 0.25]], "relaxed_in": "r²SCAN", "starting_structure": "a calculated one from the Alexandria database"}, "ground_state": {"method": "r²SCAN", "program": "our DFT code", "energy_above_hull_meV_per_atom": 125, "magnetic_order": "none"}, "notes_on_the_results": {"notes": ["Within 1.5 eV of the Fermi level the density of states, per eV and atom and averaged over about 0.1 eV, is highest (3.93) at −1.45 eV. It stays above half of that from −1.98 to −1.02 eV, which reaches beyond those 1.5 eV. Within 1.5 eV of the Fermi level it is lowest (0.32) at −0.40 eV.", "The remaining notes are on the crystal's structure and ground state.", "Another structure of this formula, one from Alexandria in space group R-3m, lies 54 meV per atom below the crystal."]}, "run_times": {"this_property": ["Our DFT code, r²SCAN single point with density of states, 2 runs (10 atoms, 245 k-points, 1,521-point k-mesh for the density of states): 92 to 94 s each on 16 vCPUs (Intel Xeon).", "Of these, the runs added for the analysis of the shells (methods run: r²SCAN) used 25 vCPU-minutes.", "Of these, the runs added for the analysis of the Fermi level (methods run: r²SCAN) used 25 vCPU-minutes.", "A calculation may also rest on runs that weren't added for it."]}}